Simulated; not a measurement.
{"formula": "Li2Mg2(SO4)3", "space_group": "Pbcn", "property": "point defect", "of": {"defect": "Mg vacancy"}, "method": {"name": "HSE06 supercell at one k-point, with the atoms held where r²SCAN left them after a search in PBEsol, and corrected for its size", "program": "VASP 6.6.1, with our DFT code for the band gap and the permittivities, and pydefect 0.10.1 for the correction", "known_error": "This sort of defect wasn't checked systematically, but donors' levels deeper than 0.1 eV were 0.3 eV from measured ones on average, and anion vacancies' 0.5 eV; it binds localised holes less deeply than our study in r²SCAN, by up to 2 eV in the widest gaps."}, "notes": ["Charges from +2 to −2 were calculated, in a supercell of 76 atoms whose images lie 8.6 Å apart. There, at one mean-value k-point, away from Γ, VASP relaxed 55 defect structures with PBEsol, and then, with r²SCAN, the best at each charge that the defect held. A relaxation stops, often at its first step in the second functional, once it is predicted to gain under 4 meV more in the first or 8 meV in the second, and that gain is counted. One that runs out of steps may have up to 50 meV left. The size correction (after Kumagai and Oba) uses a static permittivity of 5.2 to 5.5 by axis.", "Only the nearest neighbours are listed, so longer bonds may be left out.", "The remaining notes are on the crystal's structure and ground state.", "The gap in r²SCAN is typically 20 to 30% too narrow, by our tests."], "caution": "Some of these results are doubtful; see the notes after them.", "values": {"host_band_gap_eV": 7.77, "stable_charges": null, "transition_levels": [{"charges": "+2/-1", "above_valence_band_eV": null, "below_conduction_band_eV": null}, {"charges": "-1/-2", "above_valence_band_eV": 1.78, "below_conduction_band_eV": 5.99}]}, "structure": {"cell": {"a": 12.143, "b": 8.56, "c": 8.707}, "sites": [["Li", "8d", 0.1808, 0.2146, 0.2233], ["Mg", "8d", 0.1106, 0.2542, 0.5417], ["S", "4c", 0, 0.4528, 0.25], ["S", "8d", 0.1484, 0.1049, 0.8953], ["O", "8d", 0.0353, 0.1483, 0.9305], ["O", "8d", 0.0629, 0.4535, 0.6412], ["O", "8d", 0.0786, 0.3491, 0.332], ["O", "8d", 0.16, 0.0672, 0.3925], ["O", "8d", 0.1819, 0.1671, 0.7432], ["O", "8d", 0.2226, 0.1697, 0.015]], "relaxed_in": "r²SCAN", "starting_structure": "a measured one from the Crystallography Open Database"}, "ground_state": {"method": "r²SCAN", "program": "our DFT code", "energy_above_hull_meV_per_atom": 0, "magnetic_order": "none"}, "notes_on_the_results": {"notes": ["VASP then ran HSE06 on four of the defect's structures and on the perfect cell, with the atoms held. Those are the states that were stable in r²SCAN or might become so, and the hybrid hasn't tested any other charge. The valence-band top is the perfect cell's highest level, moved by r²SCAN's step from its k-point to the true top, and the gap of 7.8 eV is HSE06's by our DFT code.", "As the Fermi level rises through the gap, the defect's charge seems to go from +2 to −1, then −2. (+2/−1) isn't settled: at a charge of 0, a further hole may well be held like the one before it, but this method can't show by how much. Whatever that state's energy, the charges +1 and −1 cross 0.77 eV above the valence-band top and 6.99 eV below the conduction-band bottom, so the acceptor level is at least that deep. The charge of +2 may not be stable at all, since the state at a charge of 0 may lie lower. (−1/−2) lies 1.78 eV above the valence-band top and 5.99 eV below the conduction-band bottom.", "Counting from the valence-band top, the study from r²SCAN's energies, in the same gap, has (+2/−1) unsettled at 0.33 eV; (−1/−2) at 3.17 eV. That study's energy at a charge of −1 isn't plain r²SCAN's, whose self-interaction tends to spread a carrier. The trapped hole's energy is taken from its orbital, as calculated in the same structure without that carrier. Not all of that study's levels are settled.", "At a charge of −2, its 6 nearest O (at first 2.00 to 2.15 Å away) move by up to 0.6 Å outwards. At a charge of −1, with one unpaired electron and 66% of the atoms' spin on one O, its 6 nearest O (at first 2.00 to 2.15 Å away) move by up to 0.5 Å outwards. At a charge of +2, one O atom nearby moves 3.1 Å, into the empty site, and then has 2 O at 1.43 to 1.48 Å, while one other O atom moves 2.6 Å towards the site.", "At a charge of +2, HSE06 leaves a force of 1.6 eV/Å, net of any in the perfect cell, on an atom, so that state might gain up to some tenths of an eV by relaxing. With self-interaction taken out, the study in r²SCAN traps a hole 3.17 eV from the valence-band top, at a charge of −1. Methods can differ by half an eV or more on such a carrier, even on one structure.", "At a charge of +2 and 0 at least one starting structure didn't settle, or rearranged the whole cell, and is left out. At a charge of 0 or above, the vacancy's holes can bond the anions around it in many ways. So further starting structures brought those anions together, or moved one towards the empty site. The most promising new structures, if any, were also relaxed in r²SCAN, and count where it finds them clearly lower. A still lower one isn't ruled out.", "These further numbers aren't settled. By HSE06's own states, at +2, +1, −1 and −2, (+2/−1) lies 0.78 eV above the valence-band top.", "The study in r²SCAN has these doubts, which the hybrid hasn't tested. With the Fermi level at the valence-band top, Li on Mg's site and a distant vacancy of Li together cost 1.5 eV less, so there this vacancy may turn into such a pair.", "HSE06 often makes so wide a gap too narrow, by a few tenths of an eV or, in the widest, by over 2 eV, so levels may lie further from one edge or both than is given, and one just inside the true gap may be missed."]}, "run_times": {"this_property": ["Our DFT code, r²SCAN single point (76 atoms, 18 k-points): 9 s on 16 vCPUs (AMD EPYC).", "Our DFT code, HSE06 single point (76 atoms, 8 k-points): 5.8 min on 32 vCPUs (Intel Xeon).", "Our DFT code, r²SCAN single point with band energies (76 atoms, 24 k-points, bands at 4 k-points): 12 s on 16 vCPUs (AMD EPYC).", "Our DFT code, r²SCAN DFPT Γ-point phonons, permittivity and Born charges with their ground state (76 atoms, 18 k-points, further k-points of its own for the field's response): 9.7 min on 16 vCPUs (Intel Xeon).", "pydefect, finite-size charge corrections, 54 runs: 2 to 6 s each on 4 vCPUs, summing to 2.6 min.", "Its runs, timed or not, include those on the perfect crystal, and the semilocal search for the defect's structures."]}}